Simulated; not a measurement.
{"formula": "MgS", "space_group": "F-43m", "property": "Raman spectrum", "method": {"name": "harmonic modes at Γ, from force constants, Born charges and Raman tensors by perturbation theory in r²SCAN, with Placzek's formula for a powder's areas at 532 nm and 300 K, off resonance", "program": "The DFT code, with our own scripts for the modes, their symmetries and their areas", "known_error": "In our tests on 40 insulators, half of 110 measured Raman lines were met within 1.4%, and nine in ten within 7%; the line of largest area was the one that is measured strongest in 8 of 10 crystals (whose spectra we took from memory), and no efficiency was set against a measured one."}, "notes": ["The remaining notes are on the crystal's structure and ground state.", "The gap in r²SCAN is typically 20 to 30% too narrow, by our tests."], "structure": {"cell": {"a": 5.663}, "sites": [["Mg", "4a", 0, 0, 0], ["S", "4c", 0.25, 0.25, 0.25]], "relaxed_in": "r²SCAN", "starting_structure": "a calculated one from the Open Quantum Materials Database"}, "values": {"lines_allowed_by_symmetry": 1, "strongest_line_cm-1": 336, "strongest_line_percent_of_area": 100, "strongest_line_efficiency_1e-9_per_cm_per_sr": 21, "total_efficiency_1e-9_per_cm_per_sr": 21, "lines": [{"frequency_cm-1": 336, "symmetry": "T2", "area_percent_of_strongest": 100, "kinetic_energy_and_motion": "Mg 57%, S 43%"}], "optical_modes_by_where_symmetry_allows_them": {"Raman and infrared": "T2"}, "mean_electronic_permittivity": 3.76}, "measured": ["Measured on MgS (rock salt, Fm-3m): electronic permittivity 5.1.", "Measured on MgS (rock-salt, Fm-3m): electronic permittivity 5.11."], "ground_state": {"method": "r²SCAN", "program": "dft", "energy_above_hull_meV_per_atom": 31, "magnetic_order": "none"}, "notes_on_the_results": {"notes": ["Polar modes are given at their transverse frequencies, with only the Raman area that is scattered within about 15 cm⁻¹ of those. Their longitudinal and oblique waves scatter at other frequencies, up to 433 cm⁻¹, and are left out of the lines, the total and the shares.", "A separate calculation of its harmonic spectrum, by frozen waves, found no imaginary mode at its own wavevectors.", "The remaining notes are on the crystal's structure and ground state.", "The crystal lies 31 meV per atom above another structure of this formula, a measured one (COD 9008672) in space group Fm-3m."]}, "run_times": {"this_property": ["r²SCAN DFPT Γ-point phonons, permittivity and Born charges with their ground state (2 atoms, 6×6×6 k-mesh, further k-points of its own for the field's response): 6 s on 4 vCPUs (Intel Xeon 6975P-C).", "r²SCAN DFPT Raman tensors and χ⁽²⁾ with their ground state (2 atoms, 4×4×4 k-mesh, 6×6×6 k-mesh for the density and further k-points of its own for the field's response): 9 s on 16 vCPUs (AMD EPYC).", "Together these used 2.8 vCPU-minutes."]}}